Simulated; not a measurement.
{"material": "amorphous Sn₆₅Zn₃₅ oxide", "family": "amorphous oxide semiconductors", "design": {"base": "Sn", "second": "Zn", "second_percent": 35, "third": null, "third_percent": 0, "fourth": null, "fourth_percent": 0}, "nominal_atomic_percent": {"O": 62.26, "Sn": 24.53, "Zn": 13.21}, "method": "One cell of this glass, which learned potentials quenched from the melt and DFT then relaxed. One cell's values scatter about the glass's. Springs kept the hot anions from pairing. So fast a quench leaves more disorder than a real glass has, and the composition may really crystallise or unmix. VASP then calculated the cells in r²SCAN+rVV10 at one k-point, without spin. A cell counts as relaxed if no force is over 0.15 eV/Å. A learned potential proposes how the ions follow a strain or a field, and directions in which it slides are pinned. That can leave one cell's modulus a fifth too high. The moduli are Voigt's averages, an upper bound. Neighbours are counted within 1.32 times the cation's usual distance to its three nearest anions, and their means are over the cations. The mean bond length averages each kind of bond's median. The formation energy is from the elements' crystals and molecules, whose runs had their own cutoff and k-meshes, with no correction. The electrons' responses are plain r²SCAN's. ε∞ is from our DFT code, by perturbation theory on a 3×3×3 mesh, with the cells as VASP had relaxed them. The ions' part of κ is VASP's, with Born charges from a finite field at one k-point. The spectrum is VASP's, of independent electrons on a 3×3×3 mesh, with the empty bands raised by HSE06's shift. Tauc's line is fitted where α is 30,000 to 200,000 per cm, and no gap is given where it ends well below the cells' lowest transitions. The index is at 633 nm, from our DFT code's ε∞, with that spectrum's dispersion.", "check_against_measurements": {"summary": "Against measurements on dense films and bulk glasses of oxides and oxynitrides, this method's mean error, and its root-mean-square error in a change, were: density 1% low and 5% (45 cases); Young's modulus 18% low and 21% (29 cases); index 1% high and 3% (34 cases); dielectric constant κ 3% low and 37% (76 cases); Tauc gap 13% low and 23% (31 cases, and 1 with no value). Over amorphous materials of all sorts, they were 1% high and 2% for 50 bond lengths, and 1% high and 13% for 53 coordination numbers. No formation energy or thermal conductivity was compared. Those cases had ε∞ from VASP's finite field at one k-point, so the index and κ with our DFT code's ε∞ haven't been compared with measurements.", "properties": {"density": {"bar": "met", "least_change_taken_as_resolved": "12%"}, "Young's modulus": {"bar": "missed, with an error in a change of 21% (23% among films), against a bar of 11% and 64% for predicting no change", "least_change_taken_as_resolved": "26%"}, "refractive index": {"bar": "missed, with an error in a change of 4.1% among films, against a bar of 3.5% and 19% for predicting no change", "least_change_taken_as_resolved": "7%"}, "dielectric constant κ": {"bar": "missed, with an error in a change of 37% (45% among films), against a bar of 15% and 90% for predicting no change", "least_change_taken_as_resolved": "57%"}, "mean bond length": {"bar": "missed, with an error in a change of 2.7% among films, against a bar of 2% and 22% for predicting no change", "least_change_taken_as_resolved": "4%"}, "mean coordination number": {"bar": "missed, with an error in a change of 13% (15% among films), against a bar of 10% and 69% for predicting no change", "least_change_taken_as_resolved": "17%"}}}, "atoms_in_the_cell": {"O": 61, "Sn": 24, "Zn": 13}, "density_g_per_cm3": 6.454, "youngs_modulus_gpa": 125.346, "mean_coordination": 5.514, "mean_bond_length_angstrom": 2.055, "formation_energy_ev_per_atom": -1.689, "static_dielectric_constant": 16.032, "refractive_index": 2.169, "tauc_gap_ev": 2.076, "bulk_modulus_gpa": 117.066, "shear_modulus_gpa": 47.424, "electronic_dielectric_constant": 4.415, "hse06_gap_between_levels_at_gamma_ev": 1.988, "failures": [], "structure_from_the_learned_potential": {"cubic_cell_side_angstrom": 10.639, "positions_angstrom": {"O": [[8.378, 0.836, 2.36], [1.081, 10.001, 6.129], [6.556, 2.813, 2.824], [4.65, 2.863, 7.972], [10.42, 0.223, 3.905], [6.25, 5.439, 9.282], [1.633, 2.109, 5.596], [0.368, 8.109, 3.766], [7.647, 1.753, 10.286], [6.588, 2.226, 5.746], [3.557, 4.653, 0.785], [1.647, 4.239, 3.782], [2.256, 6.131, 5.466], [0.273, 7.386, 7.174], [7.324, 4.912, 1.121], [6.183, 8.155, 8.952], [2.706, 9.75, 1.732], [8.978, 7.359, 0.221], [9.517, 2.187, 5.843], [10.418, 1.639, 0.114], [3.438, 5.377, 8.572], [7.457, 3.357, 7.862], [1.821, 3.355, 8.989], [4.331, 3.187, 5.346], [5.369, 0.147, 1.128], [0.984, 6.164, 9.389], [10.147, 9.966, 1.014], [3.956, 10.629, 6.431], [1.211, 9.195, 9.101], [7.473, 9.75, 0.157], [6.815, 0.023, 8.102], [4.858, 5.69, 6.338], [10.034, 5.299, 4.846], [0.853, 4.414, 0.892], [1.659, 1.538, 2.465], [3.132, 7.766, 7.543], [3.832, 9.908, 9.394], [5.511, 3.193, 0.063], [6.375, 0.06, 4.031], [9.188, 9.326, 8.682], [0.817, 7.777, 0.658], [8.699, 7.801, 5.836], [3.824, 0.478, 3.813], [6.037, 8.288, 6.254], [8.519, 6.812, 8.319], [3.497, 7.32, 0.127], [9.861, 3.081, 2.757], [5.193, 8.13, 3.771], [2.462, 6.518, 2.528], [8.42, 10.373, 6.098], [4.049, 2.766, 2.578], [5.045, 5.446, 3.448], [0.093, 4.751, 7.319], [1.923, 0.928, 8.051], [5.979, 7.549, 1.213], [8.23, 8.752, 3.041], [9.17, 4.317, 10.138], [10.015, 6.179, 2.395], [3.146, 1.828, 0.041], [9.563, 1.262, 8.28], [7.325, 5.316, 5.796]], "Sn": [[3.711, 3.597, 9.616], [7.934, 1.516, 7.051], [3.54, 0.894, 1.767], [2.627, 9.674, 7.571], [5.785, 10.064, 9.781], [5.845, 3.944, 6.668], [9.476, 4.532, 1.479], [10.288, 7.706, 9.211], [9.232, 5.933, 6.548], [9.042, 0.232, 10.065], [10.353, 1.176, 2.092], [8.408, 10.482, 4.087], [9.895, 8.186, 1.99], [5.41, 4.199, 1.87], [5.994, 6.695, 4.975], [0.336, 1.165, 6.79], [5.336, 1.873, 4.141], [2.01, 6.036, 0.591], [7.661, 8.75, 7.363], [2.427, 8.966, 0.01], [7.267, 3.724, 9.834], [1.868, 6.082, 7.439], [0.955, 6.169, 3.867], [7.099, 6.9, 10.358]], "Zn": [[4.956, 9.638, 5.08], [1.859, 0.591, 4.328], [10.512, 8.589, 5.59], [1.437, 1.641, 9.813], [3.389, 4.731, 4.644], [0.162, 4.21, 9.185], [3.347, 1.924, 6.748], [0.012, 3.409, 4.704], [4.764, 6.807, 8.18], [2.108, 3.449, 2.105], [6.861, 1.463, 1.406], [4.269, 7.234, 2.242], [6.491, 9.166, 2.162]]}}, "structure_relaxed_by_dft": {"cubic_cell_side_angstrom": 10.635, "positions_angstrom": {"O": [[8.376, 0.837, 2.361], [1.079, 10.005, 6.13], [6.557, 2.814, 2.841], [4.663, 2.862, 7.978], [10.42, 0.209, 3.903], [6.256, 5.435, 9.277], [1.641, 2.119, 5.606], [0.371, 8.114, 3.761], [7.655, 1.76, 10.287], [6.585, 2.223, 5.744], [3.558, 4.654, 0.782], [1.634, 4.236, 3.783], [2.253, 6.133, 5.463], [0.268, 7.374, 7.16], [7.33, 4.909, 1.139], [6.181, 8.162, 8.951], [2.733, 9.731, 1.742], [8.981, 7.364, 0.215], [9.509, 2.178, 5.832], [10.414, 1.65, 0.115], [3.444, 5.368, 8.565], [7.456, 3.36, 7.857], [1.828, 3.342, 8.962], [4.334, 3.188, 5.345], [5.365, 0.151, 1.124], [0.978, 6.157, 9.38], [10.159, 9.966, 1.011], [3.962, 10.619, 6.438], [1.196, 9.187, 9.099], [7.473, 9.754, 0.152], [6.803, 0.042, 8.098], [4.852, 5.694, 6.336], [10.012, 5.315, 4.829], [0.85, 4.407, 0.884], [1.661, 1.534, 2.447], [3.114, 7.76, 7.545], [3.827, 9.893, 9.391], [5.512, 3.193, 0.067], [6.372, 0.042, 4.02], [9.175, 9.324, 8.672], [0.825, 7.772, 0.667], [8.682, 7.804, 5.829], [3.822, 0.478, 3.818], [6.023, 8.27, 6.264], [8.516, 6.801, 8.318], [3.492, 7.323, 0.119], [9.852, 3.078, 2.759], [5.191, 8.124, 3.768], [2.465, 6.507, 2.527], [8.406, 10.369, 6.093], [4.053, 2.769, 2.578], [5.056, 5.44, 3.453], [0.09, 4.732, 7.301], [1.925, 0.921, 8.064], [5.98, 7.547, 1.209], [8.227, 8.734, 3.04], [9.163, 4.321, 10.128], [10.013, 6.175, 2.382], [3.157, 1.812, 0.03], [9.561, 1.265, 8.279], [7.321, 5.307, 5.783]], "Sn": [[3.712, 3.594, 9.616], [7.932, 1.522, 7.044], [3.541, 0.897, 1.77], [2.623, 9.669, 7.576], [5.781, 10.07, 9.771], [5.838, 3.947, 6.667], [9.471, 4.525, 1.477], [10.28, 7.702, 9.192], [9.226, 5.934, 6.542], [9.044, 0.234, 10.061], [10.349, 1.177, 2.096], [8.405, 10.464, 4.081], [9.893, 8.183, 1.985], [5.414, 4.201, 1.877], [5.992, 6.687, 4.971], [0.346, 1.178, 6.798], [5.337, 1.862, 4.15], [2.009, 6.033, 0.588], [7.652, 8.76, 7.351], [2.415, 8.967, 0.017], [7.267, 3.718, 9.83], [1.867, 6.066, 7.437], [0.953, 6.171, 3.865], [7.102, 6.904, 10.345]], "Zn": [[4.935, 9.618, 5.079], [1.854, 0.598, 4.329], [10.509, 8.591, 5.585], [1.438, 1.638, 9.823], [3.381, 4.723, 4.638], [0.159, 4.19, 9.176], [3.351, 1.929, 6.756], [10.634, 3.422, 4.721], [4.76, 6.821, 8.171], [2.112, 3.455, 2.109], [6.857, 1.475, 1.409], [4.267, 7.237, 2.234], [6.469, 9.175, 2.175]]}}, "run_times": ["r²SCAN response to a field in our DFT code, 4 runs (98 to 101 atoms): 26 to 29 s each on one H100."]}